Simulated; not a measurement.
{"material": "In(101) on RhSi(110) (FeSi structure)", "family": "metal films on silicides and a germanide", "design": {"metal": "In(101)", "substrate": "RhSi(110)"}, "interface": "In(101) on RhSi(110) (FeSi structure)", "metal_structure": "body-centred tetragonal", "model": "A clean film on a clean face, at 0 K. It is strained to a common cell with at least six of its atoms to a layer, and never to a smaller one or a multiple of that, even where the two lattices match, so it usually meets the face at many different sites. The work of adhesion is the work to part them, or twice the metal's surface energy if that is less. The contact angle follows from it by the Young–Dupré equation.", "method": "r²SCAN+rVV10 with PAW at 450 eV, in the DFT code. The learned potential PET-MAD searched for the face's reconstruction and the film's placing, and DFT relaxed the lowest that it found, with the ceramic's lower half held and the film's outer layers rigid. There is no dipole correction. Each material's crystal and surface energy, and an insulator's band edges, were calculated once beforehand, and aren't among this design's timed runs.", "check_against_measurements": {"summary": "No measurement of wetting was found for these crystals, so the values are unchecked. On insulating oxides and halides, the same method's changes were 0.73 J/m² off, against 0.84 for predicting none.", "properties": {}}, "work_of_adhesion_J_per_m2": 1.03, "work_to_part_J_per_m2": 1.72, "work_to_part_before_sides_relax_J_per_m2": 1.97, "work_to_part_by_PET_MAD_J_per_m2": 1.27, "contact_angle_degrees": 0, "metal_surface_energy_J_per_m2": 0.52, "ceramic_surface_energy_mean_of_both_faces_J_per_m2": 1.93, "first_layer_above_highest_ceramic_atom_angstrom": 1.81, "first_layer_to_nearest_ceramic_atom": {"In–Si": {"least_angstrom": 2.69, "mean_angstrom": 2.86}, "In–Rh": {"least_angstrom": 2.72, "mean_angstrom": 3.02}}, "in_the_top_angstrom_of_a_cell_of_the_bare_face": "2 Si and 1 Rh", "area_angstrom2": 92.6, "film_principal_strains": [0.0248, -0.0485], "angle_as_laid_between_film_shortest_in_plane_bond_and_face_shortest_repeat_degrees": 25.2, "k_mesh": [4, 2, 1], "crystals": ["RhSi is indexed in P213, with a = 4.672 Å, as DFT relaxed it. It started from the Materials Project's entry mp-1483, which PET-MAD relaxed first."], "structure_relaxed_by_PET_MAD": {"cell_angstrom": [[-6.608, 0.0, 0.0], [0.0, -14.017, 0.0], [0.0, 0.0, 30.658]], "elements": ["Si", "Si", "Si", "Si", "Si", "Si", "Rh", "Rh", "Rh", "Rh", "Rh", "Rh", "Rh", "Rh", "Rh", "Si", "Si", "Si", "Rh", "Rh", "Rh", "Si", "Si", "Si", "Si", "Si", "Si", "Si", "Si", "Si", "Rh", "Rh", "Rh", "Rh", "Rh", "Rh", "Rh", "Rh", "Rh", "Si", "Si", "Si", "Rh", "Rh", "Rh", "Si", "Si", "Si", "Si", "Si", "Si", "Si", "Si", "Si", "Rh", "Rh", "Rh", "Rh", "Rh", "Rh", "Rh", "Rh", "Rh", "Si", "Si", "Si", "Rh", "Rh", "Rh", "Si", "Si", "Si", "In", "In", "In", "In", "In", "In", "In", "In", "In", "In", "In", "In", "In", "In", "In", "In", "In", "In", "In", "In", "In", "In", "In", "In", "In", "In", "In", "In", "In", "In", "In", "In", "In", "In", "In", "In", "In", "In", "In", "In"], "positions_angstrom": [[-1.767, -6.336, 5.5], [-1.767, -1.664, 5.5], [-1.767, -11.009, 5.5], [-4.385, -5.357, 6.058], [-4.385, -0.684, 6.058], [-4.385, -10.029, 6.058], [-2.353, -8.683, 6.05], [-2.353, -4.011, 6.05], [-2.353, -13.355, 6.05], [-4.891, -7.642, 6.742], [-4.891, -2.969, 6.742], [-4.891, -12.314, 6.742], [-0.014, -5.39, 6.918], [-0.014, -0.717, 6.918], [-0.014, -10.062, 6.918], [-0.556, -7.778, 7.457], [-0.556, -3.106, 7.457], [-0.556, -12.451, 7.457], [-2.608, -6.316, 7.741], [-2.608, -1.643, 7.741], [-2.608, -10.988, 7.741], [-3.304, -8.626, 8.247], [-3.304, -3.954, 8.247], [-3.304, -13.298, 8.247], [-4.988, -6.289, 8.676], [-4.988, -1.616, 8.676], [-4.988, -10.961, 8.676], [-1.038, -5.423, 9.295], [-1.038, -0.751, 9.295], [-1.038, -10.096, 9.295], [-5.649, -8.705, 9.315], [-5.649, -4.033, 9.315], [-5.649, -13.378, 9.315], [-1.652, -7.722, 9.936], [-1.652, -3.05, 9.936], [-1.652, -12.395, 9.936], [-3.321, -5.386, 10.329], [-3.317, -0.717, 10.316], [-3.322, -10.067, 10.322], [-3.916, -7.762, 10.912], [-3.911, -3.079, 10.926], [-3.924, -12.43, 10.908], [-5.929, -6.363, 10.963], [-5.915, -1.713, 10.967], [-5.936, -11.024, 10.964], [-6.6, -8.63, 11.567], [-6.604, -3.96, 11.559], [-6.602, -13.291, 11.529], [-1.654, -6.261, 11.971], [-1.7, -1.599, 11.986], [-1.674, -10.936, 11.99], [-4.415, -5.408, 12.696], [-4.402, -0.772, 12.775], [-4.412, -10.082, 12.735], [-2.363, -8.642, 12.55], [-2.37, -3.951, 12.572], [-2.402, -13.317, 12.552], [-4.975, -7.691, 13.361], [-4.973, -3.031, 13.41], [-4.994, -12.352, 13.357], [-0.054, -5.308, 13.571], [-0.071, -0.626, 13.489], [-0.059, -9.973, 13.581], [-0.621, -7.708, 14.169], [-0.634, -2.995, 14.074], [-0.646, -12.373, 14.102], [-2.622, -6.35, 14.253], [-2.61, -1.664, 14.361], [-2.645, -11.029, 14.282], [-3.274, -8.665, 14.734], [-3.304, -4.052, 14.783], [-3.319, -13.335, 14.747], [-6.794, -23.044, 16.638], [-5.607, -17.476, 16.408], [-7.804, -19.816, 16.479], [-10.03, -23.43, 17.282], [-5.18, -25.563, 16.046], [-7.166, -14.578, 16.209], [-8.895, -16.961, 17.042], [-4.8, -20.484, 15.986], [-8.296, -25.917, 16.871], [-4.208, -14.582, 16.986], [-7.729, -25.553, 19.8], [-7.374, -19.984, 19.483], [-9.079, -22.625, 19.922], [-4.537, -25.58, 19.543], [-6.521, -14.475, 19.447], [-8.426, -17.15, 19.904], [-10.701, -20.09, 18.95], [-5.858, -22.709, 19.667], [-9.735, -14.288, 19.79], [-5.146, -17.315, 19.674], [-5.94, -24.602, 22.458], [-5.279, -18.995, 22.458], [-7.261, -21.799, 22.458], [-9.244, -24.602, 22.458], [-4.618, -13.388, 22.458], [-6.6, -16.192, 22.458], [-8.583, -18.995, 22.458], [-10.565, -21.799, 22.458], [-7.922, -13.388, 22.458], [-9.904, -16.192, 22.458], [-7.653, -23.759, 25.158], [-6.992, -18.152, 25.158], [-8.974, -20.955, 25.158], [-4.349, -23.759, 25.158], [-6.331, -26.562, 25.158], [-8.313, -15.348, 25.158], [-10.296, -18.152, 25.158], [-5.67, -20.955, 25.158], [-9.635, -26.562, 25.158], [-5.01, -15.348, 25.158]]}, "structure_relaxed_by_DFT": {"cell_angstrom": [[-6.608, 0.0, 0.0], [0.0, -14.017, 0.0], [0.0, 0.0, 30.658]], "elements": ["Si", "Si", "Si", "Si", "Si", "Si", "Rh", "Rh", "Rh", "Rh", "Rh", "Rh", "Rh", "Rh", "Rh", "Si", "Si", "Si", "Rh", "Rh", "Rh", "Si", "Si", "Si", "Si", "Si", "Si", "Si", "Si", "Si", "Rh", "Rh", "Rh", "Rh", "Rh", "Rh", "Rh", "Rh", "Rh", "Si", "Si", "Si", "Rh", "Rh", "Rh", "Si", "Si", "Si", "Si", "Si", "Si", "Si", "Si", "Si", "Rh", "Rh", "Rh", "Rh", "Rh", "Rh", "Rh", "Rh", "Rh", "Si", "Si", "Si", "Rh", "Rh", "Rh", "Si", "Si", "Si", "In", "In", "In", "In", "In", "In", "In", "In", "In", "In", "In", "In", "In", "In", "In", "In", "In", "In", "In", "In", "In", "In", "In", "In", "In", "In", "In", "In", "In", "In", "In", "In", "In", "In", "In", "In", "In", "In", "In", "In"], "positions_angstrom": [[-1.767, -6.336, 5.5], [-1.767, -1.664, 5.5], [-1.767, -11.009, 5.5], [-4.385, -5.357, 6.058], [-4.385, -0.684, 6.058], [-4.385, -10.029, 6.058], [-2.353, -8.683, 6.05], [-2.353, -4.011, 6.05], [-2.353, -13.355, 6.05], [-4.891, -7.642, 6.742], [-4.891, -2.969, 6.742], [-4.891, -12.314, 6.742], [-0.014, -5.39, 6.918], [-0.014, -0.717, 6.918], [-0.014, -10.062, 6.918], [-0.556, -7.778, 7.457], [-0.556, -3.106, 7.457], [-0.556, -12.451, 7.457], [-2.608, -6.316, 7.741], [-2.608, -1.643, 7.741], [-2.608, -10.988, 7.741], [-3.304, -8.626, 8.247], [-3.304, -3.954, 8.247], [-3.304, -13.298, 8.247], [-4.988, -6.289, 8.676], [-4.988, -1.616, 8.676], [-4.988, -10.961, 8.676], [-1.038, -5.423, 9.295], [-1.038, -0.751, 9.295], [-1.038, -10.096, 9.295], [-5.649, -8.705, 9.315], [-5.649, -4.033, 9.315], [-5.649, -13.378, 9.315], [-1.652, -7.722, 9.936], [-1.652, -3.05, 9.936], [-1.652, -12.395, 9.936], [-3.32, -5.393, 10.333], [-3.318, -0.729, 10.334], [-3.323, -10.071, 10.33], [-3.915, -7.76, 10.93], [-3.91, -3.089, 10.941], [-3.917, -12.436, 10.918], [-5.94, -6.353, 10.942], [-5.932, -1.702, 10.951], [-5.941, -11.016, 10.952], [-6.591, -8.637, 11.564], [-6.598, -3.968, 11.556], [-6.59, -13.301, 11.534], [-1.65, -6.277, 11.974], [-1.678, -1.617, 11.993], [-1.662, -10.946, 11.988], [-4.399, -5.428, 12.685], [-4.377, -0.783, 12.74], [-4.403, -10.092, 12.715], [-2.326, -8.638, 12.529], [-2.331, -3.963, 12.561], [-2.339, -13.312, 12.534], [-4.972, -7.717, 13.302], [-4.953, -3.06, 13.339], [-4.974, -12.382, 13.296], [-0.048, -5.329, 13.556], [-0.038, -0.652, 13.502], [-0.05, -9.987, 13.58], [-0.603, -7.708, 14.156], [-0.589, -3.02, 14.113], [-0.612, -12.379, 14.103], [-2.644, -6.375, 14.239], [-2.605, -1.682, 14.295], [-2.656, -11.029, 14.243], [-3.285, -8.69, 14.718], [-3.302, -4.058, 14.774], [-3.307, -13.365, 14.723], [-6.824, -23.062, 16.581], [-5.474, -17.346, 16.42], [-7.687, -19.725, 16.363], [-10.154, -23.339, 17.319], [-5.091, -25.633, 16.053], [-7.157, -14.518, 16.222], [-8.734, -16.914, 17.004], [-4.72, -20.494, 16.058], [-8.281, -25.804, 16.829], [-4.135, -14.581, 17.026], [-7.68, -25.479, 19.733], [-7.412, -19.881, 19.371], [-8.992, -22.582, 19.879], [-4.493, -25.504, 19.543], [-6.404, -14.394, 19.539], [-8.518, -17.099, 19.876], [-10.723, -20.088, 19.107], [-5.903, -22.66, 19.622], [-9.613, -14.159, 19.748], [-5.228, -17.308, 19.646], [-5.973, -24.647, 22.378], [-5.313, -19.04, 22.378], [-7.295, -21.843, 22.378], [-9.277, -24.647, 22.378], [-4.652, -13.433, 22.378], [-6.634, -16.236, 22.378], [-8.616, -19.04, 22.378], [-10.599, -21.843, 22.378], [-7.956, -13.433, 22.378], [-9.938, -16.236, 22.378], [-7.686, -23.803, 25.078], [-7.026, -18.196, 25.078], [-9.008, -21.0, 25.078], [-4.382, -23.803, 25.078], [-6.365, -26.607, 25.078], [-8.347, -15.393, 25.078], [-10.33, -18.196, 25.078], [-5.704, -21.0, 25.078], [-9.669, -26.607, 25.078], [-5.043, -15.393, 25.078]]}, "work_of_adhesion_is_capped": "The calculated work to part is larger than the metal's own work of cohesion, so the work of adhesion is the latter. The work to part is the interface's, and a margin of under about 0.1 J/m² doesn't settle which would break first.", "run_times": ["search of a film's placings with PET-MAD (112 atoms): 97 s on 16 vCPUs (AMD EPYC).", "r²SCAN+rVV10 relaxation of a slab, 5 runs (40 to 112 atoms): 48 to 431 s each on 16 vCPUs (AMD EPYC, Intel Xeon)."]}